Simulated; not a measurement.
{"title": "Selective deposition: H₂ [hydrogen] on what Ru(tmm)(CO)₃ [tricarbonyl(trimethylenemethane)ruthenium] leaves on amorphous HfO₂ with 6.7 OH per nm²", "notation": "A star marks what is bound to the surface. ·H marks a molecule or ligand that has taken up a hydrogen. tmm is trimethylenemethane and CO is carbonyl. Where an atom is called the face's, it may be the fragment's.", "series": [{"series": "Selective deposition: H₂ [hydrogen] on what Ru(tmm)(CO)₃ [tricarbonyl(trimethylenemethane)ruthenium] leaves on each surface", "what_changes": "the surface"}, {"series": "Selective deposition: H₂ [hydrogen] on what each precursor leaves on amorphous HfO₂ with 6.7 OH per nm²", "what_changes": "the precursor"}, {"series": "Selective deposition: each co-reactant on what Ru(tmm)(CO)₃ [tricarbonyl(trimethylenemethane)ruthenium] leaves on amorphous HfO₂ with 6.7 OH per nm²", "what_changes": "the co-reactant"}], "method": {"slab": "The slab was cut from a glass that the learned potential PET-MAD-S 1.6 quenched from the melt, and that r²SCAN+rVV10 relaxed to zero stress. Its lower part is held, and carries three split water molecules. That potential placed the water, and annealed the slab, and r²SCAN+rVV10 then chose among several forms. It carries the product of the fastest first reaction that was found, Ru(tmm)(CO)₃ → Ru(tmm)(CO)₂* + CO. For this record DFT relaxed all but the 49 held atoms of the slab's 120 (Hf₂₈RuC₆H₂₀O₆₅), in a periodic cell of 11.05 by 10.82 Å at 92° (1.19 nm²) that is 30 Å high.", "dft": "Plane-wave PAW DFT, with a cutoff of 540 eV (around which the plane waves fade out), the Γ point alone, Gaussian smearing of 0.01 eV and a dipole correction. Each gas is one molecule in a box, at the same cutoff. Structures were converged on r²SCAN+rVV10's own forces, to 0.03 eV/Å unless a doubt says otherwise, by our optimiser, in which a learned potential only chooses the next point. Each energy is then a single point with a search for lower electronic states, magnetic ones included. The values in HSE06-D3(BJ), optB88-vdW, rev-vdW-DF2 and ωB97M-V are such single points on r²SCAN+rVV10's structures, and not those methods' own minima or saddles.", "search_for_poses": "The bound state is the lowest unreacted one that the searches for reactions met, so only places near the reacting sites were tried.", "search_for_reactions": "The sorts of reaction were chosen by rule, from the molecule's groups and the face's sites. Each was searched with the potential PET-MAD (PET-MAD-S 1.6, learned from r²SCAN without spin), with D3(BJ) added, from many docked starts at a few sites of each kind, by climbing from half-made bonds and by driving them. A second search with a learned potential proposed further paths. DFT followed the likeliest paths of the likeliest sorts, going by their tops and by how firmly their products are held. A product is its own path's, and a lower one may lie at another site. A saddle has a negative curvature in DFT, and was followed down on both sides. No barrier was searched for between the gas, the bound state and a path's own start. A lower path, or another reaction altogether, may exist.", "warnings": "The optimiser's points go through the program's interface for dynamics, which can warn of a trajectory's energy whenever the search jumps to an unrelated structure. A real change of electronic state at a given structure shows against its single point, and is then listed as a doubt.", "states": "All of these are r²SCAN+rVV10's, unless a key names another method. An atom's number is its place in the cell, and a bonded neighbour is any atom within about 1.3 times the sum of the covalent radii, which at a saddle can be a mere contact. Energies count from the surface before the step, with any arriving gas far away. An imaginary wavenumber is from DFT's curvature along a direction that the optimiser's model gave, so its size is a lower limit. A slab's gap and edges are those of the whole thin slab at its k-points, surface states and underside included, so they aren't the material's own. Where a molecule has no bound empty level, its LUMO is a state of its box. The dipole is the whole cell's, and is positive where its positive end is on top. Lists of vibrations hold the other atoms still, and so can give a smaller imaginary one. Positions are those of the molecule and the atoms that hold it, with the vacuum along +z."}, "known_errors": ["This method's transition states missed our check against measurements: r²SCAN+rVV10 put 18 of 19, mostly of small molecules on silicon and metals, lower against the gas than experiments do, and was off by 0.38 eV on average (76% of their mean size, or 3.7 decades in a rate at 250 °C), and rev-vdW-DF2 by 0.30 eV (59%). A second check judged r²SCAN+rVV10's mean errors by pass marks that we fixed beforehand. Its measurements are mostly of small molecules, and its desorptions mostly of weakly bound ones, near 200 K. The 55 free-energy barriers to desorption from metals were 22% off, mostly too high, which passes, but is no better than guessing one value for all (rev-vdW-DF2 was 30% off, mostly too low, and misses). Without Au and Ag r²SCAN+rVV10's error is 32%, which would miss. The 31 on bare oxides and graphite were 18% off, which passes (rev-vdW-DF2 was 29% off, and misses). The 20 prefactors of desorption were 1.5 decades off, mostly too high, which only just passes, but is no better than guessing one value for all. The 16 free-energy barriers to a first reaction on metals were 26% off, mostly too low, which misses (rev-vdW-DF2 was 26% off, mostly too low, and misses). The 14 free-energy barriers to a layer's decomposition on metals were 51% off, mostly too high, which misses, and is no better than guessing one value for all (rev-vdW-DF2 was 50% off, and misses). The worst was four times too high, in a perfect layer that left its fragments no free site, and 3 more layers gave no value. The 10 chances that a precursor reacts at a collision were 4.2 decades off, too high in 8, which misses, and is no better than guessing one value for all (rev-vdW-DF2 was 4.0 decades off, too high in 8, and misses). About half of those references are our estimates from the dose that saturates a face, whereas the calculation is for its best site. The 12 chances that H₂ or CH₄ reacts at a collision with a metal were 1.6 decades off, too high in 12, which passes (rev-vdW-DF2 was 1.0 decades off, too high in 10, and passes). The 43 full layers' densities were 27% off, which misses. On metals the outcome was right for 42 of 43 molecules that react on heating, and 18 of 27 that leave whole, which misses. Another 5 of its slowest cases hadn't ended. No rate was checked for a precursor of Mo, Ru or Hf, on a native oxide, or for any precursor on a layer.", "In r²SCAN+rVV10, 39 bound states moved by 0.02 eV on average (1% of the binding), and by 0.2 eV at most. The tops of 34 fastest reactions moved by 0.11 eV (11% of the barrier): four were lower by 0.1 to 0.5 eV, and three were higher, the worst by 0.8 and 1.2 eV. Once a slower reaction's top fell by 0.5 eV, which made it the fastest. Both searches share their potentials and their rules for sites, so they can miss the same path.", "Outside the rates, energies are electronic ones, extrapolated to no smearing, with no zero-point, thermal or entropy terms and no spin–orbit coupling. They hold for this slab and coverage, and the slab's size wasn't varied for this case.", "The face is one ideal slab, without steps, defects or impurities other than any that its description names, and it carries one such molecule in each cell.", "These are calculated steps on ideal slabs, and no forecast of whether or where a film grows, even where the methods agree. A rule that we built on such steps called 22 of 50 published cases of selective deposition rightly (44%), where always saying “no selectivity” gets 25."], "doubts": ["This is one patch of 1.2 nm² of one glass, whose sites differ from each other and from other patches'."], "binding": {"value": {"quantity": "adsorption energy, which is negative where it binds. With its sign turned it's the barrier to desorption, if none lies in the way of adsorption", "eV": {"r²SCAN+rVV10": -0.15, "HSE06-D3(BJ)": -0.21, "optB88-vdW": -0.22, "rev-vdW-DF2": -0.18, "ωB97M-V": -0.17}, "agreement": "The slab's 5 methods with dispersion agree on the sign, and span 0.07 eV, or 47% of r²SCAN+rVV10's value."}, "held_by": "no bond or hydrogen bond, going by distances", "shortest_distances_Å": {"its H to the face's H": 2.11}, "states": {"the surface alone": {"bonded_neighbours_Å": {"H99": "O72 0.96"}, "bader_charges_e": {"H99": 0.58}, "gap_eV": {"r²SCAN+rVV10": 3.66, "HSE06-D3(BJ)": 4.6}, "band_edges_from_the_vacuum_eV": {"r²SCAN+rVV10": {"highest_filled": -5.51, "lowest_empty": -1.85}, "HSE06-D3(BJ)": {"highest_filled": -6.06, "lowest_empty": -1.47}}, "dipole_e_Å": 0.37}, "the free molecule": {"bonded_neighbours_Å": {"H121": "H122 0.74", "H122": "H121 0.74"}, "bader_charges_e": {"H121": 0.0, "H122": 0.0}, "homo_lumo_gap_eV": {"r²SCAN+rVV10": 10.91, "HSE06-D3(BJ)": 11.49}}, "the bound molecule": {"bonded_neighbours_Å": {"H99": "O72 0.96", "H121": "H122 0.75", "H122": "H121 0.75"}, "bader_charges_e": {"H99": 0.59, "H121": -0.02, "H122": 0.02, "sum over the atoms from the gas": 0.0}, "gap_eV": {"r²SCAN+rVV10": 3.74, "HSE06-D3(BJ)": 4.71}, "dipole_e_Å": 0.26}}, "vibrations": {"method": "r²SCAN+rVV10, harmonic, with imaginary wavenumbers written as negative", "moving_atoms": "H2", "zero_point_energy_less_the_reactants_eV": 0.07, "wavenumbers_per_cm": [4319, 477, 291, 203, 201, 132]}, "positions_Å": "O72 5.14 3.01 17.44; H99 6.08 3.11 17.67; H121 8.21 3.32 17.81; H122 8.06 3.62 17.14"}, "reactions": [{"sort": "displacement of the whole fragment from the face", "equation": "Ru(tmm)(CO)₂* + H₂ → Ru(tmm)(CO)₂(H₂), which leaves the face", "reacting_bonds": {"where_the_path's_search_began": "at the grafted Ru", "bonds_to_form": ["Ru106–H122"], "bonds_to_break": ["Ru106–O100"], "pairs_that_the_search_drew_together": ["Ru106–H121"], "bonds_free_to_break_or_stay": ["H121–H122"]}, "outcome": "One saddle was found on the path. DFT relaxed another start at this site to a minimum with the by-product still adsorbed, and that gives the products on the surface. No way to it was joined.", "values": [{"quantity": "barrier, from the bound molecule to the highest saddle", "eV": {"r²SCAN+rVV10": 0.73, "HSE06-D3(BJ)": 0.71, "optB88-vdW": 0.68, "rev-vdW-DF2": 0.68, "ωB97M-V": 0.67}, "agreement": "The slab's 5 methods with dispersion span 0.06 eV, or 8% of r²SCAN+rVV10's value."}, {"quantity": "energy of the highest saddle, from the reactants apart", "eV": {"r²SCAN+rVV10": 0.57, "HSE06-D3(BJ)": 0.5, "optB88-vdW": 0.46, "rev-vdW-DF2": 0.5, "ωB97M-V": 0.5}, "agreement": "The slab's 5 methods with dispersion agree on the sign, and span 0.11 eV, or 19% of r²SCAN+rVV10's value."}, {"quantity": "reaction energy with all the products on the surface, from the reactants apart", "eV": {"r²SCAN+rVV10": -0.13, "HSE06-D3(BJ)": -0.3, "optB88-vdW": -0.19, "rev-vdW-DF2": -0.21, "ωB97M-V": -0.3}, "agreement": "The slab's 5 methods with dispersion agree on the sign, and span 0.17 eV, or 131% of r²SCAN+rVV10's value."}, {"quantity": "reaction energy with the by-product in the gas, from the reactants apart", "eV": {"r²SCAN+rVV10": 0.67, "HSE06-D3(BJ)": 0.61, "optB88-vdW": 0.68, "rev-vdW-DF2": 0.43, "ωB97M-V": 0.51}, "agreement": "The slab's 5 methods with dispersion agree on the sign, and span 0.25 eV, or 37% of r²SCAN+rVV10's value."}, {"quantity": "desorption energy of the by-product, which includes the surface's relaxation afterwards, with no barrier searched for", "eV": {"r²SCAN+rVV10": 0.8, "HSE06-D3(BJ)": 0.91, "optB88-vdW": 0.87, "rev-vdW-DF2": 0.64, "ωB97M-V": 0.81}, "agreement": "The slab's 5 methods with dispersion agree on the sign, and span 0.27 eV, or 34% of r²SCAN+rVV10's value."}], "states": [{"state": "the path's start", "is": "a minimum", "energy_eV": -0.05, "lengths_Å": {"Ru106–H122": 4.38, "Ru106–O100": 2.28, "Ru106–H121": 3.76, "H121–H122": 0.75}}, {"state": "the saddle", "is": "a saddle", "energy_eV": 0.57, "lengths_Å": {"Ru106–H122": 2.62, "Ru106–O100": 3.02, "Ru106–H121": 2.51, "H121–H122": 0.75}, "angles_deg": {"O100–Ru106–H122": 60, "H121–H122–Ru106": 73}, "imaginary_wavenumber_per_cm": 195, "bonded_neighbours_Å": {"O100": "H101 0.97, Hf71 2.02", "Ru106": "C117 1.87, C119 1.89, C108 2.07, C109 2.13, C107 2.25, C110 2.29", "H121": "H122 0.75", "H122": "H121 0.75"}, "bader_charges_e": {"O100": -1.28, "Ru106": 0.85, "H121": 0.04, "H122": -0.04}, "gap_eV": {"r²SCAN+rVV10": 3.2, "HSE06-D3(BJ)": 4.15}, "dipole_e_Å": 0.28}, {"state": "the path's end", "is": "a minimum", "energy_eV": -0.02, "lengths_Å": {"Ru106–H122": 1.77, "Ru106–O100": 4.0, "Ru106–H121": 1.79, "H121–H122": 0.85}, "bonded_neighbours_Å": {"O100": "H101 0.97, Hf71 2.01", "Ru106": "H122 1.77, H121 1.79, C117 1.88, C119 1.90, C108 2.08, C109 2.19, C110 2.25, C107 2.25", "H121": "H122 0.85, Ru106 1.79", "H122": "H121 0.85, Ru106 1.77"}, "bader_charges_e": {"O100": -1.28, "Ru106": 0.81, "H121": 0.04, "H122": -0.03}, "gap_eV": {"r²SCAN+rVV10": 4.21, "HSE06-D3(BJ)": 5.33}, "dipole_e_Å": 0.31}, {"state": "the surface after the step", "is": "a minimum", "bonded_neighbours_Å": {"O100": "H101 0.97, Hf71 2.00"}, "bader_charges_e": {"O100": -1.28}, "gap_eV": {"r²SCAN+rVV10": 4.28, "HSE06-D3(BJ)": 5.31}, "band_edges_from_the_vacuum_eV": {"r²SCAN+rVV10": {"highest_filled": -5.67, "lowest_empty": -1.39}, "HSE06-D3(BJ)": {"highest_filled": -6.37, "lowest_empty": -1.06}}, "dipole_e_Å": 0.45}, {"state": "the leaving gas", "is": "a molecule of RuC₆H₈O₂", "lengths_Å": {"Ru106–H122": 1.77, "Ru106–H121": 1.77, "H121–H122": 0.85}, "bonded_neighbours_Å": {"Ru106": "H121 1.77, H122 1.77, C117 1.90, C119 1.90, C108 2.07, C109 2.19, C107 2.25, C110 2.25", "H121": "H122 0.85, Ru106 1.77", "H122": "H121 0.85, Ru106 1.77"}, "bader_charges_e": {"Ru106": 0.8, "H121": -0.01, "H122": -0.01}, "homo_lumo_gap_eV": {"r²SCAN+rVV10": 5.03, "HSE06-D3(BJ)": 5.93}}, {"state": "the products together on the surface", "bonded_neighbours_Å": {"O100": "H101 0.97, Hf71 2.00", "Ru106": "H122 1.78, H121 1.78, C119 1.87, C117 1.91, C108 2.07, C110 2.19, C109 2.24, C107 2.25", "H121": "H122 0.85, Ru106 1.78", "H122": "H121 0.85, Ru106 1.78"}, "bader_charges_e": {"O100": -1.28, "Ru106": 0.81, "H121": -0.01, "H122": -0.01}, "gap_eV": {"r²SCAN+rVV10": 3.86, "HSE06-D3(BJ)": 4.98}, "dipole_e_Å": 0.61}], "vibrations_at_its_top": {"method": "r²SCAN+rVV10, harmonic, with imaginary wavenumbers written as negative", "moving_atoms": "C6H10O3Ru", "zero_point_energy_less_the_reactants_eV": 0.07, "wavenumbers_per_cm": [4203, 3645, 3597, 3221, 3218, 3204, 3125, 3113, 3111, 2043, 1945, 1505, 1503, 1485, 1383, 1354, 1050, 1035, 1013, 963, 957, 897, 862, 851, 847, 826, 809, 776, 758, 711, 584, 571, 556, 521, 520, 512, 489, 471, 468, 467, 452, 432, 410, 393, 341, 302, 262, 189, 185, 131, 111, 101, 96, 79, 59, 41, 40, 36, 20, -221]}, "positions_Å": {"the saddle": "Hf71 7.45 6.68 15.38; O100 6.76 7.55 17.07; H101 6.14 7.04 17.62; Ru106 8.72 6.70 19.21; C107 10.90 6.59 18.63; C108 10.63 6.86 20.00; C109 9.96 5.78 20.68; C110 10.11 8.14 20.33; H111 11.20 7.40 17.97; H112 11.21 5.59 18.33; H113 9.63 5.94 21.70; H114 10.24 4.76 20.44; H115 9.80 8.33 21.35; H116 10.41 9.00 19.74; C117 8.13 5.08 18.52; O118 7.83 3.98 18.29; C119 7.21 7.01 20.30; O120 6.36 7.16 21.05; H121 8.39 8.72 17.75; H122 9.07 8.98 17.95", "the surface after the step": "Hf71 7.42 6.69 15.38; O100 6.64 7.64 16.96; H101 6.06 7.14 17.54"}}, {"sort": "transfer of its hydrogen to the fragment's tmm", "equation": "Ru(tmm)(CO)₂* + H₂ → RuH(CO)₂(tmm·H)*, and then RuC₆H₈O₂ leaves to the gas", "outcome": "All the structures that it had calculated, on any proposed path, were then linked to their near neighbours. The top that is given is the highest structure on the lowest such chain from the whole molecule to a product of this sort, perhaps at another site. That product lies at about +0.0 eV in r²SCAN+rVV10, but the products that are given are the first search's. Any doubts or notes on a saddle or a path are the first search's. The product has a lower form, which a learned potential found and DFT relaxed, and the way to it wasn't calculated. The reaction energy is that form's. The by-product was then taken away and the rest relaxed by DFT, with no saddle for its leaving searched for.", "doubts": ["Its top is the highest structure on the lowest way through all that DFT's search calculated, and may be no true saddle.", "Some of these results are doubtful; see the notes after them."], "values": [{"quantity": "barrier, from the bound molecule to the approximate top", "eV": {"r²SCAN+rVV10": 0.73, "HSE06-D3(BJ)": 0.71, "optB88-vdW": 0.68, "rev-vdW-DF2": 0.68, "ωB97M-V": 0.67}, "agreement": "The slab's 5 methods with dispersion span 0.06 eV, or 8% of r²SCAN+rVV10's value."}, {"quantity": "energy of the approximate top, from the reactants apart", "eV": {"r²SCAN+rVV10": 0.57, "HSE06-D3(BJ)": 0.5, "optB88-vdW": 0.46, "rev-vdW-DF2": 0.5, "ωB97M-V": 0.5}, "agreement": "The slab's 5 methods with dispersion agree on the sign, and span 0.11 eV, or 19% of r²SCAN+rVV10's value."}, {"quantity": "reaction energy with all the products on the surface, from the reactants apart", "eV": {"r²SCAN+rVV10": -0.76, "HSE06-D3(BJ)": -1.04, "optB88-vdW": -0.84, "rev-vdW-DF2": -0.75, "ωB97M-V": -0.98}, "agreement": "The slab's 5 methods with dispersion agree on the sign, and span 0.29 eV, or 38% of r²SCAN+rVV10's value."}, {"quantity": "reaction energy with the by-product in the gas, from the reactants apart", "eV": {"r²SCAN+rVV10": 0.25, "HSE06-D3(BJ)": 0.14, "optB88-vdW": 0.27, "rev-vdW-DF2": 0.07, "ωB97M-V": 0.05}, "agreement": "The slab's 5 methods with dispersion agree on the sign, and span 0.22 eV, or 88% of r²SCAN+rVV10's value."}, {"quantity": "desorption energy of the by-product, which includes the surface's relaxation afterwards, with no barrier searched for", "eV": {"r²SCAN+rVV10": 1.01, "HSE06-D3(BJ)": 1.18, "optB88-vdW": 1.11, "rev-vdW-DF2": 0.82, "ωB97M-V": 1.04}, "agreement": "The slab's 5 methods with dispersion agree on the sign, and span 0.36 eV, or 36% of r²SCAN+rVV10's value."}], "states": [{"state": "the approximate top", "lengths_Å": {"Ru106–H122": 2.62, "Ru106–O100": 3.02, "Ru106–H121": 2.51, "H121–H122": 0.75}, "bonded_neighbours_Å": {"O100": "H101 0.97, Hf71 2.02", "Ru106": "C117 1.87, C119 1.89, C108 2.07, C109 2.13, C107 2.25, C110 2.29", "H121": "H122 0.75", "H122": "H121 0.75"}, "bader_charges_e": {"O100": -1.28, "Ru106": 0.85, "H121": 0.04, "H122": -0.04}, "gap_eV": {"r²SCAN+rVV10": 3.2, "HSE06-D3(BJ)": 4.15}, "dipole_e_Å": 0.28}, {"state": "the settled product", "bonded_neighbours_Å": {"Ru106": "H121 1.55, C119 1.86, C117 1.89, C109 2.21, C107 2.24, C108 2.26", "C110": "H115 1.09, H116 1.09, H122 1.10, C108 1.50", "H121": "Ru106 1.55", "H122": "C110 1.10"}, "bader_charges_e": {"Ru106": 0.72, "C110": 0.03, "H121": -0.01, "H122": 0.01}, "gap_eV": {"r²SCAN+rVV10": 2.95, "HSE06-D3(BJ)": 4.01}, "dipole_e_Å": 0.5}, {"state": "the product without its by-product", "gap_eV": {"r²SCAN+rVV10": 4.3, "HSE06-D3(BJ)": 5.31}, "dipole_e_Å": 0.48}], "notes_on_the_results": {"doubts": ["A stretch of that way, between two like minima, has no located saddle, and a higher one may lie there.", "Its by-product was taken away and the rest relaxed. A short scan of any bond that held it met nothing harder than the reaction itself, but no saddle was searched for, so the rate is an upper limit.", "At saddle 1 none of the step's own bonds is clearly forming or breaking: each is either well beyond a bond's length or little changed by the unstable mode, in which O100 moves most. So it's either a very loose saddle or that of another motion on the way, such as a group's turning. Values that rest on it are this path's, and a better path may lie lower."]}}, {"sort": "displacement of the fragment's CO", "equation": "Ru(tmm)(CO)₂* + H₂ → Ru(tmm)(CO)(H₂)* + CO", "reacting_bonds": {"where_the_path's_search_began": "at the grafted Ru", "bonds_to_form": ["Ru106–H122"], "bonds_to_break": ["Ru106–C119"], "pairs_that_the_search_drew_together": ["Ru106–H121"], "bonds_free_to_break_or_stay": ["H121–H122"]}, "outcome": "One saddle was found on the path. DFT relaxed another start at this site to a minimum with the by-product still adsorbed, and that gives the products on the surface. No way to it was joined.", "values": [{"quantity": "barrier, from the bound molecule to the highest saddle", "eV": {"r²SCAN+rVV10": 1.91, "HSE06-D3(BJ)": 1.9, "optB88-vdW": 1.89, "rev-vdW-DF2": 1.94, "ωB97M-V": 1.64}, "agreement": "The slab's 5 methods with dispersion span 0.30 eV, or 16% of r²SCAN+rVV10's value."}, {"quantity": "energy of the highest saddle, from the reactants apart", "eV": {"r²SCAN+rVV10": 1.75, "HSE06-D3(BJ)": 1.69, "optB88-vdW": 1.67, "rev-vdW-DF2": 1.76, "ωB97M-V": 1.47}, "agreement": "The slab's 5 methods with dispersion agree on the sign, and span 0.29 eV, or 17% of r²SCAN+rVV10's value."}, {"quantity": "reaction energy with all the products on the surface, from the reactants apart", "eV": {"r²SCAN+rVV10": 1.0, "HSE06-D3(BJ)": 0.81, "optB88-vdW": 0.97, "rev-vdW-DF2": 1.04, "ωB97M-V": 0.62}, "agreement": "The slab's 5 methods with dispersion agree on the sign, and span 0.42 eV, or 42% of r²SCAN+rVV10's value."}, {"quantity": "reaction energy with the by-product in the gas, from the reactants apart", "eV": {"r²SCAN+rVV10": 1.4, "HSE06-D3(BJ)": 1.29, "optB88-vdW": 1.45, "rev-vdW-DF2": 1.41, "ωB97M-V": 1.03}, "agreement": "The slab's 5 methods with dispersion agree on the sign, and span 0.42 eV, or 30% of r²SCAN+rVV10's value."}, {"quantity": "desorption energy of the by-product, which includes the surface's relaxation afterwards, with no barrier searched for", "eV": {"r²SCAN+rVV10": 0.4, "HSE06-D3(BJ)": 0.47, "optB88-vdW": 0.47, "rev-vdW-DF2": 0.36, "ωB97M-V": 0.41}, "agreement": "The slab's 5 methods with dispersion agree on the sign, and span 0.11 eV, or 27% of r²SCAN+rVV10's value."}], "states": [{"state": "the saddle", "is": "a saddle", "energy_eV": 1.75, "lengths_Å": {"Ru106–H122": 2.5, "Ru106–C119": 2.84, "Ru106–H121": 2.37, "H121–H122": 0.75}, "angles_deg": {"C119–Ru106–H122": 62, "H121–H122–Ru106": 71}, "imaginary_wavenumber_per_cm": 239, "bonded_neighbours_Å": {"Ru106": "C117 1.81, C108 2.04, C107 2.11, C109 2.16, C110 2.32, O100 2.22", "C119": "O120 1.14", "H121": "H122 0.75", "H122": "H121 0.75"}, "bader_charges_e": {"Ru106": 0.88, "C119": 1.14, "H121": -0.03, "H122": 0.03}, "gap_eV": {"r²SCAN+rVV10": 2.73, "HSE06-D3(BJ)": 3.87}, "dipole_e_Å": 0.42}, {"state": "the surface after the step", "is": "a minimum", "lengths_Å": {"Ru106–H122": 1.76, "Ru106–H121": 1.73, "H121–H122": 0.87}, "bonded_neighbours_Å": {"Ru106": "H121 1.73, H122 1.76, C117 1.82, C108 2.06, C109 2.17, C107 2.18, C110 2.29, O100 2.23", "H121": "H122 0.87, Ru106 1.73", "H122": "H121 0.87, Ru106 1.76"}, "bader_charges_e": {"Ru106": 0.86, "H121": 0.0, "H122": -0.03}, "gap_eV": {"r²SCAN+rVV10": 3.65, "HSE06-D3(BJ)": 4.57}, "band_edges_from_the_vacuum_eV": {"r²SCAN+rVV10": {"highest_filled": -5.38, "lowest_empty": -1.72}, "HSE06-D3(BJ)": {"highest_filled": -5.92, "lowest_empty": -1.36}}, "dipole_e_Å": 0.41}, {"state": "the products together on the surface", "bonded_neighbours_Å": {"Ru106": "H122 1.71, H121 1.75, C117 1.82, C108 2.07, C109 2.18, C107 2.20, C110 2.28, O100 2.22", "C119": "O120 1.13", "H121": "H122 0.89, Ru106 1.75", "H122": "H121 0.89, Ru106 1.71"}, "bader_charges_e": {"Ru106": 0.86, "C119": 1.21, "H121": -0.06, "H122": 0.01}, "gap_eV": {"r²SCAN+rVV10": 3.24, "HSE06-D3(BJ)": 4.36}, "dipole_e_Å": 0.46}]}], "rates": {"about": "Rates are by transition-state theory, from each named method's energies on r²SCAN+rVV10's structures, with a value for each temperature. The spread is the range of the methods' logarithms. rev-vdW-DF2 and optB88-vdW are close kin, so their agreement shows little. Gases are ideal, with their translation, rigid rotation, symmetry number and spin. Calculated vibrations are r²SCAN+rVV10's harmonic ones, of the whole molecule and of the surface's light atoms that it engages. A small imaginary one counts as real, and any under 50 cm⁻¹ is raised to that. Estimated vibrations come from a rule of ours, which turns a gas's rigid motions into soft vibrations and is fitted to calculated ones, so their prefactors are only typical ones. On 919 calculated states, most of them outside that fit, it misses the free energy's thermal part by 12% on average (about 13-fold in a rate at 280 °C), and by far more with bulky ligands, so it's shifted to match a like calculated state where there is one. Where H₂ meets a precursor's fragment, the estimate for a top or an added product is instead the median of the like calculated ones, which misses those by 7% on average. Every site is taken to cover 0.2 nm², to match the calculated one, to ignore its neighbours and to trap each molecule that strikes it while it's empty. Desorption follows from that by detailed balance. “At once” marks a constant over kT/h, about 10¹³ s⁻¹, where this theory fails and no spread is given. A reaction's rate is how fast an unreacted site is converted for good, if that were its only reaction. A product can fall back until its by-product leaves, or until a further step uses it up, which is assumed to take a second. Only the time that a site spends unreacted is counted, so a rate can exceed that step's. The rate includes the wait for a molecule, so it can't exceed the collisions, and methods that all reach that limit may still differ on the barrier. Tunnelling, other conformers and a weakly bound molecule's free gliding are left out, so the spread isn't the whole error. These are single steps on an ideal face, and not rates of growth.", "celsius": [150, 250, 350, 450], "gas_pressure_Pa": 10, "log10_collisions_with_a_site_per_second": [5.3, 5.2, 5.2, 5.1], "the_whole_molecule": {"vibrations": "calculated", "entropy_of_adsorption_J_per_mol_K_at_250_C_and_1_bar": -86, "desorption": {"log10_prefactor_per_second_at_250_C": 13.5, "arrhenius_activation_energy_eV_at_250_C": {"r²SCAN+rVV10": 0.06, "rev-vdW-DF2": 0.08, "optB88-vdW": 0.12, "HSE06-D3(BJ)": 0.12, "ωB97M-V": 0.07}, "log10_rate_constant_per_second": {"r²SCAN+rVV10": [12.8, 12.9, 13.0, 13.1], "rev-vdW-DF2": [12.5, 12.7, 12.8, 12.9], "optB88-vdW": [12.0, 12.3, 12.5, 12.6], "HSE06-D3(BJ)": [12.1, 12.4, 12.6, 12.7], "ωB97M-V": [12.6, 12.8, 12.9, 13.0], "spread": [0.8, 0.6, 0.5, 0.5]}}, "log10_share_of_sites_taken_if_it_did_not_react": {"r²SCAN+rVV10": [-7.5, -7.7, -7.8, -7.9], "rev-vdW-DF2": [-7.2, -7.5, -7.6, -7.7], "optB88-vdW": [-6.8, -7.1, -7.3, -7.5], "HSE06-D3(BJ)": [-6.8, -7.2, -7.4, -7.5], "ωB97M-V": [-7.4, -7.6, -7.7, -7.8], "spread": [0.7, 0.6, 0.5, 0.4]}}, "reactions": [{"equation": "Ru(tmm)(CO)₂* + H₂ → Ru(tmm)(CO)₂(H₂), which leaves the face", "vibrations": "calculated", "over_its_transition_state_from_the_bound_molecule": {"log10_prefactor_per_second_at_250_C": 12.9, "arrhenius_activation_energy_eV_at_250_C": {"r²SCAN+rVV10": 0.73, "rev-vdW-DF2": 0.68, "optB88-vdW": 0.69, "HSE06-D3(BJ)": 0.71, "ωB97M-V": 0.67}, "log10_rate_constant_per_second": {"r²SCAN+rVV10": [4.2, 5.9, 7.0, 7.8], "rev-vdW-DF2": [4.8, 6.3, 7.4, 8.1], "optB88-vdW": [4.7, 6.3, 7.4, 8.1], "HSE06-D3(BJ)": [4.4, 6.1, 7.2, 7.9], "ωB97M-V": [5.0, 6.5, 7.5, 8.3], "spread": [0.8, 0.6, 0.5, 0.5]}}, "log10_reverse_rate_constant_per_second": {"r²SCAN+rVV10": [5.5, 7.1, 8.2, 9.0], "rev-vdW-DF2": [5.4, 7.0, 8.1, 8.9], "optB88-vdW": [6.1, 7.5, 8.5, 9.3], "HSE06-D3(BJ)": [4.3, 6.1, 7.4, 8.3], "ωB97M-V": [4.5, 6.2, 7.4, 8.3], "spread": [1.8, 1.4, 1.1, 1.0]}, "desorption_of_its_by_product": {"log10_prefactor_per_second_at_250_C": 17.7, "arrhenius_activation_energy_eV_at_250_C": {"r²SCAN+rVV10": 0.69, "rev-vdW-DF2": 0.53, "optB88-vdW": 0.76, "HSE06-D3(BJ)": 0.8, "ωB97M-V": 0.7}, "log10_rate_constant_per_second": {"r²SCAN+rVV10": [9.5, 11.1, 12.2, 12.9], "rev-vdW-DF2": [11.5, 12.7, "at once", "at once"], "optB88-vdW": [8.7, 10.4, 11.6, 12.4], "HSE06-D3(BJ)": [8.2, 10.0, 11.3, 12.1], "ωB97M-V": [9.4, 11.0, 12.1, 12.8], "spread": [3.3, 2.7, null, null]}}, "log10_chance_that_a_colliding_molecule_reacts_before_it_leaves": {"r²SCAN+rVV10": [-8.6, -7.1, -6.0, -5.2], "rev-vdW-DF2": [-7.7, -6.4, -5.4, -4.7], "optB88-vdW": [-7.3, -6.0, -5.1, -4.5], "HSE06-D3(BJ)": [-7.7, -6.3, -5.4, -4.7], "ωB97M-V": [-7.7, -6.3, -5.4, -4.7], "spread": [1.3, 1.1, 0.9, 0.7]}, "log10_rate_per_site_per_second_if_it_were_the_only_reaction": {"r²SCAN+rVV10": [-3.3, -1.8, -0.8, -0.1], "rev-vdW-DF2": [-2.5, -1.2, -0.3, 0.4], "optB88-vdW": [-2.0, -0.8, 0.0, 0.7], "HSE06-D3(BJ)": [-2.4, -1.1, -0.2, 0.4], "ωB97M-V": [-2.4, -1.1, -0.2, 0.4], "spread": [1.3, 1.0, 0.8, 0.8]}}, {"equation": "Ru(tmm)(CO)₂* + H₂ → RuH(CO)₂(tmm·H)*, and then RuC₆H₈O₂ leaves to the gas", "note": "An approximate top stands in for its transition state, so its rate is rough.", "vibrations": "calculated", "over_its_transition_state_from_the_bound_molecule": {"log10_prefactor_per_second_at_250_C": 12.9, "log10_rate_constant_per_second": {"r²SCAN+rVV10": [4.2, 5.9, 7.0, 7.8], "rev-vdW-DF2": [4.8, 6.3, 7.4, 8.1], "optB88-vdW": [4.7, 6.3, 7.4, 8.1], "HSE06-D3(BJ)": [4.4, 6.1, 7.2, 7.9], "ωB97M-V": [5.0, 6.5, 7.5, 8.3], "spread": [0.8, 0.6, 0.5, 0.5]}}, "log10_rate_per_site_per_second_if_it_were_the_only_reaction": {"r²SCAN+rVV10": [-3.3, -1.8, -0.8, -0.1], "rev-vdW-DF2": [-2.5, -1.2, -0.3, 0.4], "optB88-vdW": [-2.0, -0.8, 0.0, 0.7], "HSE06-D3(BJ)": [-2.4, -1.1, -0.2, 0.4], "ωB97M-V": [-2.4, -1.1, -0.2, 0.4], "spread": [1.3, 1.0, 0.8, 0.8]}}, {"equation": "Ru(tmm)(CO)₂* + H₂ → Ru(tmm)(CO)(H₂)* + CO", "vibrations": "calculated and estimated", "over_its_transition_state_from_the_bound_molecule": {"log10_prefactor_per_second_at_250_C": 14.5, "log10_rate_constant_per_second": {"r²SCAN+rVV10": [-8.0, -3.7, -0.8, 1.3], "rev-vdW-DF2": [-8.4, -4.0, -1.0, 1.1], "optB88-vdW": [-7.8, -3.6, -0.7, 1.4], "HSE06-D3(BJ)": [-7.9, -3.6, -0.7, 1.4], "ωB97M-V": [-4.9, -1.2, 1.3, 3.2], "spread": [3.5, 2.8, 2.3, 2.1]}}, "log10_rate_per_site_per_second_if_it_were_the_only_reaction": {"r²SCAN+rVV10": [-15.6, -11.5, -8.7, -6.6], "rev-vdW-DF2": [-15.6, -11.5, -8.7, -6.6], "optB88-vdW": [-14.6, -10.7, -8.0, -6.1], "HSE06-D3(BJ)": [-14.8, -10.8, -8.1, -6.1], "ωB97M-V": [-12.2, -8.8, -6.4, -4.7], "spread": [3.4, 2.7, 2.3, 1.9]}}]}, "notes_on_the_results": {"doubts": ["The fragment is taken as given. By r²SCAN+rVV10 at 250 °C and 10 Pa it forms at 10^-7.9 s⁻¹ for each site."]}, "run_times": ["r²SCAN+rVV10 relaxation, with the learned potential PET-MAD choosing the steps, 18 runs (105 to 122 atoms): 59 to 316 s each on 16 vCPUs (AMD EPYC, Intel Xeon).", "r²SCAN+rVV10 single point, with a search for lower electronic states, 29 runs (105 to 122 atoms): 134 to 618 s each on 16 vCPUs (AMD EPYC, Intel Xeon).", "r²SCAN+rVV10 relaxation of a molecule in the DFT code, with the learned potential PET-MAD choosing the steps, 4 runs (2 to 17 atoms): 13 to 132 s each on 8 vCPUs (AMD EPYC, Intel Xeon).", "r²SCAN+rVV10 single point of a molecule in the DFT code, with a search for lower electronic states, 4 runs (2 to 17 atoms): 18 to 131 s each on 8 vCPUs (AMD EPYC, Intel Xeon).", "search for the step's paths with the learned potential PET-MAD and D3(BJ), 3 runs (122 atoms): 2,286 to 5,730 s each on 16 vCPUs (AMD EPYC, Intel Xeon).", "first guesses at the step's saddles with the learned potential PET-MAD and D3(BJ), 3 runs (122 atoms): 328 to 358 s each on 16 vCPUs (Intel Xeon).", "searches for saddles and their ends with a learned potential, and not DFT, 9 runs (122 atoms): 11 to 307 s each on one shared H100.", "turning groups about their bonds, with no energies, 3 runs: 2 to 3 s each on 4 vCPUs (AMD EPYC).", "checks of the proposed structures with the learned potential PET-MAD and D3(BJ), 3 runs (122 atoms): 247 to 448 s each on 8 vCPUs (AMD EPYC, Intel Xeon).", "r²SCAN+rVV10 search for saddles and their ends in the DFT code, with the learned potential PET-MAD choosing the steps, 3 runs (122 atoms): 812 to 3,195 s each on 32 vCPUs (AMD EPYC, Intel Xeon).", "anneals by molecular dynamics, and relaxations with a learned potential, and not DFT, 3 runs (105 to 122 atoms): 61 to 67 s each on one shared H100.", "rev-vdW-DF2 single point, with a search for lower electronic states, 6 runs (105 to 122 atoms): 64 to 226 s each on 16 vCPUs (AMD EPYC, Intel Xeon).", "optB88-vdW single point, with a search for lower electronic states, 6 runs (105 to 122 atoms): 57 to 128 s each on 16 vCPUs (AMD EPYC, Intel Xeon).", "HSE06-D3(BJ) single point, with a search for lower electronic states, 6 runs (105 to 122 atoms): 449 to 1,027 s each on 16 vCPUs (AMD EPYC, Intel Xeon).", "ωB97M-V single point, with a search for lower electronic states, 6 runs (105 to 122 atoms): 1,234 to 2,755 s each on 16 vCPUs (AMD EPYC, Intel Xeon).", "rev-vdW-DF2 single point of a molecule in the DFT code, with a search for lower electronic states, 4 runs (2 to 17 atoms): 10 to 93 s each on 8 vCPUs (AMD EPYC, Intel Xeon).", "optB88-vdW single point of a molecule in the DFT code, with a search for lower electronic states, 4 runs (2 to 17 atoms): 10 to 93 s each on 8 vCPUs (AMD EPYC, Intel Xeon).", "HSE06-D3(BJ) single point of a molecule in the DFT code, with a search for lower electronic states, 2 runs (2 atoms): 9 to 10 s each on 8 vCPUs (AMD EPYC).", "ωB97M-V single point of a molecule in the DFT code, with a search for lower electronic states, 2 runs (2 atoms): 25 to 67 s each on 8 vCPUs (AMD EPYC, Intel Xeon).", "rev-vdW-DF2 single points on 4 structures in the DFT code, with a search for lower electronic states, 3 runs (122 atoms): 234 to 338 s each on 16 vCPUs (AMD EPYC).", "optB88-vdW single points on 4 structures in the DFT code, with a search for lower electronic states, 3 runs (122 atoms): 217 to 315 s each on 16 vCPUs (AMD EPYC, Intel Xeon).", "HSE06-D3(BJ) single points on 4 structures in the DFT code, with a search for lower electronic states, 3 runs (122 atoms): 1,724 to 2,886 s each on 16 vCPUs (AMD EPYC).", "ωB97M-V single points on 4 structures in the DFT code, with a search for lower electronic states, 3 runs (122 atoms): 6,717 to 9,140 s each on 16 vCPUs (AMD EPYC, Intel Xeon).", "HSE06-D3(BJ) single point of a molecule in the DFT code, with a search for lower electronic states, 2 runs (17 atoms): 37 to 43 s each on 16 vCPUs (AMD EPYC).", "ωB97M-V single point of a molecule in the DFT code, with a search for lower electronic states, 2 runs (17 atoms): 76 to 140 s each on 16 vCPUs (AMD EPYC, Intel Xeon).", "r²SCAN+rVV10 force constants by finite differences in the DFT code, 21 runs (105 to 122 atoms): 152 to 1,597 s each on 16 vCPUs (AMD EPYC, Intel Xeon).", "r²SCAN+rVV10 force constants by finite differences in the DFT code, 3 runs (2 to 17 atoms): 25 to 1,106 s each on 8 vCPUs (AMD EPYC, Intel Xeon)."]}